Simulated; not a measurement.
{"formula": "Bi4Si3O12", "space_group": "I-43d", "property": "the electronic and static permittivities, Born charges and optical vibrations at Γ", "method": {"name": "the dielectric response, starting from the crystal as relaxed in B3LYP", "program": "our DFT code", "run_in": "B3LYP", "as_run": ["Our DFT code calculated the response to a field and the vibrations at Γ by perturbation theory in B3LYP, for the relaxed crystal. The force constants come from a coarser k-mesh than usual, and are corrected by the change that r²SCAN shows between the two."], "by_quantity": ["birefringence: B3LYP, of the electrons alone, at long wavelengths; in size", "refractive index: B3LYP, of the electrons alone, at long wavelengths"], "in_general": "Perturbation theory gives the electronic permittivity and, except in most magnets, the Born charges. Where it can't take the ground state's functional, another stands in. Harmonic vibrations give the ions' part. Against measurements, r²SCAN's electronic permittivity was typically 5% off (HSE06's 2%), at worst 31% high or 66% low, and the top frequency 3%. Across 120 crystals, r²SCAN's static permittivity was typically 4% off below 20, and 21% above. Our DFT code gives the electrons' response and force constants. A repeat uses VASP. Our own scripts take slopes where runs give only forces or Berry phases, impose symmetry and sum rules, find the modes, and apply Gonze and Lee's formulas."}, "notes": ["Our DFT code calculated the response to a field and the vibrations at Γ by perturbation theory in B3LYP, for the relaxed crystal. The force constants come from a coarser k-mesh than usual, and are corrected by the change that r²SCAN shows between the two."], "structure": {"cell": {"a": 10.489}, "sites": [["Bi", "16c", 0.089, 0.089, 0.089], ["Si", "12a", 0.375, 0, 0.25], ["O", "48e", 0.0389, 0.1158, 0.6909]], "relaxed_in": "B3LYP", "starting_structure": "a measured one from the Crystallography Open Database"}, "values": {"electronic_permittivity": 3.63, "static_permittivity": 14.4, "refractive_index": 1.906, "birefringence": 0, "lowest_optical_vibration_at_Γ_in_cm⁻¹": 54, "highest_vibration_at_Γ_without_the_longitudinal_shift_in_cm⁻¹": 977, "highest_vibration_at_Γ_with_the_longitudinal_shift_in_cm⁻¹": 984}, "notes_on_the_results": {"notes": ["Electronic permittivity ε∞, with the ions held: 3.63. Well below the gap and above the vibrations, the mean gives a refractive index of 1.906.", "Born charges in e, as means over directions: Bi +4.11 (principal values +3.38, +4.48 and +4.48), Si +3.72, O −2.30 (principal values −3.52, −2.25 and −1.14).", "Static permittivity, with the ions free and the cell held: 14.4. Of the 10.7 that the ions add to the mean, 5.62 comes from the vibration at 163 cm⁻¹ (kinetic energy 66% O, 18% Si and 15% Bi), 1.02 from that at 147 cm⁻¹ (71% O, 18% Si and 10% Bi) and 1.02 from that at 62 cm⁻¹ (87% Bi). The polar vibrations' mean frequency, weighted by what each adds and taken over inverse squares, is 139 cm⁻¹.", "Optical vibrations at Γ, without the longitudinal shift, run from 54 to 977 cm⁻¹, and number 111. The lowest one's kinetic energy is 85% Bi and 12% O, and the highest one's 61% O and 39% Si. With the field that a long polar wave brings, the highest frequency in any direction is 984 cm⁻¹."]}, "run_times": {"this_calculation": ["Our DFT code, B3LYP DFPT Γ-point phonons with their ground state (38 atoms, 2×2×2 k-mesh): 20 min on 32 vCPUs (Intel Xeon).", "Our DFT code, r²SCAN DFPT Γ-point phonons with their ground state, 2 runs (38 atoms): 4.1 min (2×2×2 k-mesh) and 4.1 min (3×3×3 k-mesh) on 16 vCPUs.", "Our DFT code, B3LYP single point (38 atoms, 2×2×2 k-mesh): 63 s on 16 vCPUs (AMD EPYC).", "Our DFT code, B3LYP DFPT permittivity and Born charges with their ground state (38 atoms, 2×2×2 k-mesh): 3.0 min on 32 vCPUs (Intel Xeon).", "Together these used 14 vCPU-hours."]}}